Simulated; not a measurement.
{"formula": "PtS2Cl2", "space_group": "C2/m", "property": "refractive index and optical absorption", "method": {"name": "r²SCAN+rVV10 by independent particles, moved to HSE06's gap, without excitons, local fields, phonons or spin–orbit coupling", "program": "dft", "known_error": "In our tests on 54 crystals with direct gaps over 1.2 eV, it missed the refractive index measured below the gap by 3% on average, while Abbe numbers were about a quarter too high, and absorption near the edge was often only half the measured."}, "notes": ["Local fields would lower the index and the absorption most for light polarised perpendicular to its layers. In our tests on four layered semiconductors, that index less the one within the layers was 0.2 to 0.6 too high, so a large birefringence may be half the real one, and a small one many times too small or of the wrong sign. If p, d or f levels of Pt form a band edge, spin–orbit coupling mixes them, which can shrink the spread between polarisations.", "The onsets share the error of HSE06's gap. We have no test on such crystals, and in our tests on nine compounds of Pd, Pt or Ir without moments, none an oxide, fluoride or chloride, HSE06 missed the measured gap by 0.3 eV on average, either way.", "Coordinates of k are in the reciprocal axes of the conventional cell."], "caution": "Some of these results are doubtful; see the notes after them.", "values": {"refractive_index_at_long_wavelengths": 3.16, "electronic_permittivity": 10.1, "refractive_index_at_589_nm": 4.33, "refractive_index_at_589_nm_by_polarisation": {"at 19° from a": 2.93, "along b": 4.57, "at 10° from c": 5.49}, "birefringence_at_long_wavelengths": 0.896, "birefringence_at_589_nm": 2.563, "abbe_number": null, "onset_of_direct_absorption_at_1_per_μm_eV": 1.45, "onset_above_band_gap_eV": 0.01, "onset_of_direct_absorption_at_10_per_μm_eV": 1.96, "direct_absorption_at_589_nm_per_μm": 20, "efficiency_of_an_ideal_solar_cell_0.5_μm_thick_by_direct_absorption_percent": 32.4}, "structure": {"cell": {"a": 13.406, "b": 3.593, "c": 4.347, "beta": 98.49}, "sites": [["Pt", "2a", 0, 0, 0], ["S", "4i", 0.4458, 0, 0.3007], ["Cl", "4i", 0.166, 0, 0.2509]], "relaxed_in": "r²SCAN+rVV10", "starting_structure": "a guess, made by putting other elements into another crystal's structure, and relaxing or resizing it with learned potentials"}, "ground_state": {"method": "r²SCAN+rVV10", "program": "dft", "energy_above_hull_meV_per_atom": 0, "magnetic_order": "none"}, "notes_on_the_results": {"notes": ["Every transition is moved up by 0.50 eV, which makes the least direct gap 1.45 eV, as in HSE06. That is also its band gap, to within 0.02 eV.", "The transition across r²SCAN+rVV10's least direct gap, at the zone-boundary point k = (0, 0, 0.5), is allowed: its Kane energy 2|p|²/m is 2.04 eV, as a mean over polarisations.", "Some polarisation reaches 1 per μm at 1.45 eV, and at 2.21 eV all of them do, a spread of 0.75 eV. The first polarisation lies along b and the last at 18° from a, 90° apart.", "Up to 8 eV, the mean ε₂, smoothed by 0.1 eV, has peaks of 14 at 2.3 eV and 8.3 at 5.0 eV.", "Light of 589 nm lies above the direct gap, so the index there is the real part of a complex one, which we haven't tested and which can change fast with the wavelength. The mean index doesn't rise from 656 nm to 486, where it is 3.85 and 3.08, so it has no Abbe number.", "The mean indices, the absorption, its onsets and the efficiency are from n and k averaged over the three principal polarisations, whose permittivities are the eigenvalues of the complex tensor. The electronic permittivity is the mean of those eigenvalues in the static limit, and so needn't be the mean index squared. At 589 nm the three polarisations have indices of 2.93, 4.57 and 5.49, and coefficients 4πk/λ of 0.47, 34 and 26 per μm. The onsets that are given for single polarisations are for linear ones, which needn't be these. Where the polarisations differ much, a real film or powder can be far from their mean, depending on its grains' size and orientation.", "Sunlight (AM1.5G) offers 31.1 mA/cm² above the band gap of 1.44 eV, of which a film 500 nm thick on a mirror, with no reflection at its front, absorbs 30.7. With only the radiative loss of a perfect absorber with that gap, a film's efficiency would be 32.4%.", "Spin–orbit coupling, which is left out, widens the least direct gap by 0.06 eV, and may move the onsets by as much.", "The remaining notes are on the crystal's structure and ground state.", "In our tests on compounds of Rh, Ir, Pd, Pt or Au with oxygen or a halogen, so narrow a gap in r²SCAN+rVV10 was typically 45 to 65% narrower than HSE06's, which may itself be too wide."]}, "run_times": {"this_property": ["HSE06 single point with band energies (5 atoms, 162 k-points, bands at 8 k-points): 12 s on 16 vCPUs (AMD EPYC).", "r²SCAN+rVV10 single point with independent-particle optics (5 atoms, 336 k-points, 168-point k-mesh for the optics, 48 bands, k·p interpolation between the k-points): 27 s on 4 vCPUs (AMD EPYC).", "r²SCAN+rVV10 single point with independent-particle optics (5 atoms, 336 k-points, 1 k-point for the optics, 13 empty bands): 15 s on 4 vCPUs (AMD EPYC).", "Together these used 6.0 vCPU-minutes."]}}